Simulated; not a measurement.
{"formula": "WMo3", "space_group": "Cmcm", "property": "relaxed structure and formation energy", "method": {"name": "r²SCAN", "program": "dft", "known_error": "On alloys and other crystals with few anions or none in our tests, it missed measured formation enthalpies by 0.05 eV per atom and volumes by 1.5% on average. Its competing phases and elements may have used one too. Put on one zero, their energies agreed within 0.13 meV per atom in nine of ten, but about one magnetic run in fifty ended in another state."}, "notes": ["A learned potential took the relaxation's first steps, and DFT finished it. No distortion of lower symmetry was looked for, except any that an order of spins or orbitals brings, so the crystal may be unstable against one.", "The values with spin–orbit coupling rest on a further run, with no atom moved. All the others leave it out.", "The hull is built from a list of measured and predicted phases of these elements, in the same method. Most of those were relaxed by a learned potential and then loosely by DFT, which in a few left the potential's cell as it was.", "In our tests the cohesive energies of 22 transition metals missed by 0.4 eV per atom on average, and a compound carries its elements' errors in proportion.", "The states at the Fermi level are averaged over about 0.1 eV.", "A label such as Mo1 counts that element's sites, in the structure's order.", "The formation energy is relative to bcc W and bcc Mo."], "caution": "Some of these results are doubtful; see the notes after them.", "structure": {"cell": {"a": 6.311, "b": 8.927, "c": 4.462}, "sites": [["W", "4c", 0, 0.1243, 0.25], ["Mo", "4c", 0, 0.6257, 0.25], ["Mo", "8g", 0.2496, 0.375, 0.25]], "relaxed_in": "r²SCAN", "before_relaxation": {"source": "a calculated one from the Alexandria database", "space_group": "Cmcm", "cell": {"a": 6.338, "b": 8.954, "c": 4.485}, "sites": [["W", "4c", 0, 0.1245, 0.25], ["Mo", "4c", 0, 0.6254, 0.25], ["Mo", "8g", 0.2498, 0.375, 0.25]]}}, "values": {"formation_energy_eV_per_atom": -0.001, "energy_above_hull_meV_per_atom": 3, "cohesive_energy_eV_per_atom": 6.22, "band_gap_eV": 0.0, "states_at_fermi_level_per_eV_per_atom": 0.49, "unenhanced_sommerfeld_coefficient_mJ_per_K2_per_mol_of_atoms": 1.16, "density_g_per_cm3": 12.46, "volume_Å3_per_atom": 15.71, "magnetic_order": "none", "formation_energy_with_spin_orbit_eV_per_atom": 0.005, "band_gap_with_spin_orbit_eV": 0.0, "states_at_fermi_level_with_spin_orbit_per_eV_per_atom": 0.49, "dimensions_of_bonding": 3, "is_polar": false, "nearest_neighbours_Å": {"Mo–Mo": 2.73, "W–Mo": 2.73}, "neighbours": {"W": "12 Mo (6 at 2.73, 2 at 2.74 and 4 at 3.16 Å) and 2 W at 3.15 Å", "Mo1": "10 Mo (6 at 2.73, 2 at 2.74 and 2 at 3.16 Å) and 4 W at 3.16 Å", "Mo2": "4 W (3 at 2.73 and 1 at 2.74 Å) and 10 Mo (4 at 2.73 to 2.74 and 6 at 3.15 to 3.16 Å)"}, "lowest_mixture_of_other_formulas": [{"formula": "WMo", "space_group": "Pm-3m", "share_of_atoms": 0.5, "formation_energy_eV_per_atom": -0.008, "structure_is_from": "OQMD"}, {"formula": "Mo", "share_of_atoms": 0.5}], "energy_above_that_mixture_meV_per_atom": 3}, "notes_on_the_results": {"notes": ["Another structure of this formula, one from OQMD in space group Fm-3m, lies 1 meV per atom below the crystal, which counts as a tie, and has nearly the same volume.", "No lower state came from starting with parallel spins."]}, "run_times": {"relaxation_and_ground_state": ["The learned potential PET-MAD, first guess at the structure, which DFT may not use (8 atoms): 17 s on 4 vCPUs (Intel Xeon).", "r²SCAN single point, 5 runs (8 atoms): from 7 s (72 k-points, spin-polarised) to 16 s (672 k-points) on 4 vCPUs (AMD EPYC), summing to 58 s.", "r²SCAN relaxation, 2 runs (8 atoms, 6 steps): 8 s (288 k-points) and 14 s (672 k-points) on 16 vCPUs (AMD EPYC).", "r²SCAN single point with band energies (8 atoms, 441 k-points, bands at 283 k-points): 9 s on 16 vCPUs (AMD EPYC).", "r²SCAN single point with density of states (8 atoms, 216 k-points, 1,728-point k-mesh for the density of states): 9 s on 16 vCPUs (AMD EPYC).", "r²SCAN+SOC single point with density of states (8 atoms, 216 k-points, 1,728-point k-mesh for the density of states): 27 s on 16 vCPUs (AMD EPYC).", "Together these used 23 vCPU-minutes."]}}